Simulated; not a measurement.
{"formula": "Cu6Sn5", "space_group": "C2/c", "property": "dilute substitutional solute", "of": {"solute": "Si"}, "method": {"name": "r²SCAN supercell, relaxed in a fixed cell and corrected for its strain", "program": "dft", "known_error": "In pure non-magnetic metals, plain r²SCAN missed 22 measured heats of solution by 0.13 eV on average and up to 0.5, 32 changes of volume by 0.6 Å³ and up to 3.8, with transition metals' the worst, and 18 bindings with a vacancy by 0.07 eV and up to 0.2, and all three heats at saturation were 0.3 to 0.7 eV too high; no compound was checked."}, "notes": ["One atom of Si took the place of one of Sn or Cu in a supercell of 66 atoms that repeats every 9.8 Å, and the atoms were relaxed in the fixed cell. Each of seven unlike sites was calculated.", "No site between the atoms was calculated. Each relaxation kept its starting symmetry, so a lower form with less would have been missed. Zero-point motion and the entropy of vibrations are left out.", "An element's sites are numbered in the order in which the structure lists them.", "The values leave out spin–orbit coupling.", "The remaining notes are on the crystal's structure and ground state.", "r²SCAN puts grey tin, the reference for Sn, about 0.1 eV per atom too far below white tin, the metal (against the real difference in Mehl et al., arXiv:2010.07168). So a metal's formation energy can be about 0.1 eV too high for each Sn atom, as our fit to measured intermetallics also finds, with a wide scatter. That changes its energy above the hull only where elemental Sn is a competing phase."], "values": {"replaces": "Sn", "site": ["Sn", "8f", 0.2136, 0.1557, 0.143], "heat_of_solution_from_its_element_eV": 0.48, "chemical_potential_of_the_replaced_atom_for_that_heat_from_its_element_eV": 0.0, "heat_of_solution_at_saturation_eV": 0.88, "change_of_volume_Å3_per_solute_atom": -8.6}, "structure": {"cell": {"a": 10.985, "b": 7.275, "c": 9.833, "beta": 98.59}, "sites": [["Cu", "4a", 0, 0, 0], ["Cu", "4e", 0, 0.1616, 0.25], ["Cu", "8f", 0.1014, 0.475, 0.2034], ["Cu", "8f", 0.1937, 0.0045, 0.8915], ["Sn", "4e", 0, 0.8012, 0.25], ["Sn", "8f", 0.1081, 0.3373, 0.4707], ["Sn", "8f", 0.2136, 0.1557, 0.143]], "relaxed_in": "r²SCAN", "starting_structure": "a measured one from the Crystallography Open Database"}, "ground_state": {"method": "r²SCAN", "program": "dft", "energy_above_hull_meV_per_atom": 19, "magnetic_order": "none"}, "notes_on_the_results": {"notes": ["Its heat of solution on Sn3 is 0.48 eV, counted from Si (space group Fd-3m). That is for the growth of the host that favours the solute most, with a chemical potential, counted from the element at 0 K, of 0.00 eV for Sn, in equilibrium with elemental Cu. It would be 0.53 eV on Sn1, 0.54 eV on Sn2, 1.10 eV on Cu1, 1.14 eV on Cu4, 1.22 eV on Cu3 and 1.59 eV on Cu2, in the growth that favours each. At saturation the heat on Sn3 is 0.88 eV, with chemical potentials, counted from the elements at 0 K, of −0.40 eV for Si and 0.00 eV for Sn, in equilibrium with elemental Sn and solid Cu₄Si from our own calculations. That heat depends on how stable solid Cu₄Si really is, for which only a predicted structure was used. The higher that is, the less dissolves.", "Relaxing moves the nearest atoms: 7 Cu by 0.09 to 0.24 Å inwards. By the cell's stress and the host's bulk modulus, each atom of Si would shrink the crystal by 8.6 Å³, or 49% of a mean atom's volume. For the fixed cell's strain, 0.01 eV has been taken off its energy there. No moment was put on the solute."]}, "run_times": {"this_property": ["Choice of a supercell: 2 s on 16 vCPUs (AMD EPYC).", "r²SCAN single point, 17 runs: from 42 s (22 atoms, 405 k-points) to 8.0 min (66 atoms, 135 k-points) on 16 vCPUs (AMD EPYC), summing to 63 min.", "r²SCAN relaxation in a fixed cell, 14 runs (66 atoms, 16 k-points): from 53 s (4 steps) to 2.4 min (5 steps) on 16 vCPUs (AMD EPYC), summing to 23 min.", "Together these used 23 vCPU-hours.", "Its runs, timed or not, include those on the perfect crystal, but not any shared ones behind its elements' energies and its competing phases."]}}